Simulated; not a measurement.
{"formula": "Er", "space_group": "P6_3/mmc", "property": "a calculation that gave no result", "of": "relaxed structure and ground state", "method": {"name": "PBE0", "program": "dft", "in_general": "The crystal is relaxed with density functional theory in a plane-wave PAW code, using PBE0, a hybrid functional with a quarter of exact exchange, with spin. DFT starts from a learned potential's guess (PET-MAD or PET-OMat) where that lies near the starting structure, and from the starting structure too where the guess goes far. A few collinear magnetic orders are tried wherever a moment survives, and the relaxation keeps the starting symmetry unless such an order lowers it. All this is at 0 K, for perfectly ordered crystals, without zero-point energy, spin–orbit coupling, a Hubbard U or long-range dispersion forces. Here r²SCAN relaxes each crystal first and searches its magnetic orders. PBE0 then relaxes it again on a coarser k-mesh, and its energy is corrected to the usual mesh by the change that r²SCAN shows between the two. In HSE06, where we tested it, that leaves an error of about 2 meV per atom in an insulator, and up to 20 in a metal. Where both functionals give a crystal no moments and a gap of over 0.15 eV, and r²SCAN shows that the coarser mesh displaces its structure, that is corrected in the same way."}, "notes": ["Its times may leave out other runs that it had begun."], "structure": {"relaxed_in": null, "starting_structure": "a measured one from the Crystallography Open Database", "before_relaxation": {"space_group": "P6_3/mmc", "cell": {"a": 3.559, "c": 5.587}, "sites": [["Er", "2c", "1/3", "2/3", 0.25]]}}, "notes_on_the_results": {"notes": ["The electrons lost their state as the crystal relaxed in PBE0."]}, "run_times": {"this_calculation": ["r²SCAN single point, 13 runs: from 8 s (2 atoms, 1,152 k-points, light settings) to 37 s (4 atoms, 576 k-points, spin-polarised, light settings) on 4 vCPUs (Intel Xeon), summing to 3.9 min.", "r²SCAN relaxation, 3 runs (2 atoms): from 8 s (1,764 k-points, 4 steps) to 29 s (1,764 k-points, spin-polarised, 5 steps) on 4 vCPUs (Intel Xeon), summing to 59 s.", "r²SCAN relaxation, 5 runs (spin-polarised): from 6 s (4 atoms, 484 k-points, 6 steps) to 21 s (2 atoms, 4,332 k-points, 5 steps) on 16 vCPUs (Intel Xeon), summing to 57 s.", "PBE0 single point, 2 runs (spin-polarised): 10 min (2 atoms, 968 k-points) and 22 min (4 atoms, 484 k-points) on 16 vCPUs (Intel Xeon).", "PBE0 relaxation, 2 runs (2 atoms, 968 k-points, spin-polarised, 4 steps): 8.9 to 9.8 min each on 16 vCPUs (AMD EPYC).", "PBE0 relaxation, with its SCF unconverged (2 atoms, 968 k-points, spin-polarised): 13 min on 16 vCPUs (AMD EPYC).", "Together these used 18 vCPU-hours."]}}